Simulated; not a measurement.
{"formula": "Li2ZrCl6", "space_group": "R-3", "property": "spin–orbit splittings at the band edges", "method": {"name": "r²SCAN with spin–orbit coupling", "program": "dft", "known_error": "In our tests on 11 semiconductors with no atom heavier than tellurium, r²SCAN's split-off energies were typically 5% under the measured ones (in Carrier and Wei, arXiv:cond-mat/0403409), while its gaps are usually too narrow, and its spin splittings have had only one test against measurement (Sakano et al., arXiv:1205.3005)."}, "notes": ["The bands, and so the gap, were made self-consistent with spin–orbit coupling, with no atom moved.", "The crystal has an inversion, which with time reversal keeps every level twofold, so no band's spins are split.", "Coordinates of k are in the reciprocal axes of the conventional cell.", "The remaining notes are on the crystal's structure and ground state.", "The gap of a halide in r²SCAN+rVV10 is typically 25 to 35% too narrow, by our tests."], "caution": "Some of these results are doubtful; see the notes after them.", "structure": {"cell": {"a": 6.308, "c": 17.493}, "sites": [["Li", "6c", 0, 0, 0.3331], ["Zr", "3a", 0, 0, 0], ["Cl", "18f", 0.0009, 0.3246, 0.0798]], "relaxed_in": "r²SCAN+rVV10", "starting_structure": "a calculated one, made by putting other elements into a structure from the Materials Project or the Crystallography Open Database and relaxing it with the learned potential PET-OMat"}, "values": {"r²SCAN_gap_without_the_coupling_eV": 3.95, "r²SCAN_gap_with_the_coupling_eV": 3.93, "valence_top_at": "Γ", "conduction_bottom_at": "zone-boundary point k = (0.5, 0, 0.5)", "valence_spin_splitting_meV": 0, "valence_spin_splitting_coefficient_α_eV_Å": 0, "conduction_spin_splitting_meV": 0, "conduction_spin_splitting_coefficient_α_eV_Å": 0}, "ground_state": {"method": "r²SCAN+rVV10", "program": "dft", "energy_above_hull_meV_per_atom": 0, "magnetic_order": "none"}, "notes_on_the_results": {"notes": ["Without the coupling, the valence edge at Γ has three levels within 190 meV. With it, the second pair of levels there lies 159 meV lower than the first, and the third 271 meV lower. The closest fit to one threefold level has a split-off energy of 141 meV. That doesn't count as a value, since without the coupling another level lies only 203 meV beyond them, and may be among those pairs.", "Without the coupling, the conduction edge at the zone-boundary point k = (0.5, 0, 0.5) has three levels within 297 meV. With it, the second pair of levels there lies 157 meV higher than the first, and the third 314 meV higher. The closest fit to one threefold level has a split-off energy of 89 meV. That doesn't count as a value, since unrelated levels can fit an energy so far under their spread by chance."]}, "run_times": {"this_property": ["r²SCAN single point, 2 runs (9 atoms): 6 s (4×4×4 k-mesh) and 10 s (6×6×6 k-mesh) on 4 vCPUs (Intel Xeon).", "r²SCAN single point with band energies, 3 runs (9 atoms, 4×4×4 k-mesh): from 10 s (bands at 40 k-points) to 13 s (bands at 68 k-points) on 4 vCPUs (Intel Xeon), summing to 33 s.", "r²SCAN+SOC single point with band energies (9 atoms, 4×4×4 k-mesh, with a search for the band edges over many further k-points): 7 s on 16 vCPUs (Intel Xeon).", "Together these used 5.1 vCPU-minutes."]}}